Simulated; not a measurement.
{"material": "amorphous Al₇₀Mg₃₀ oxide", "family": "amorphous high-κ oxides", "design": {"base": "Al", "second": "Mg", "second_percent": 30, "third": null, "third_percent": 0, "fourth": null, "fourth_percent": 0, "nitrogen": 0}, "nominal_atomic_percent": {"Al": 29.79, "Mg": 12.77, "O": 57.45}, "method": "The learned potential PET-MAD-S 1.6 cooled 6 melts of about 101 atoms (starting temperature 3000 to 3600 K) at 66 to 78 K/ps, with its pressure corrected to DFT's, to 45% of their starting temperature, and then to 300 K in a few ps. r²SCAN+rVV10 then relaxed each glass's atoms and volume at 0 K. Springs kept the hot anions from pairing. So fast a quench leaves more disorder than a real glass has, and the composition may really crystallise or unmix. VASP then calculated the cells in r²SCAN+rVV10 at one k-point, without spin. A cell counts as relaxed if no force is over 0.15 eV/Å. A learned potential proposes how the ions follow a strain or a field, and directions in which it slides are pinned. That can leave one cell's modulus a fifth too high. The moduli are Voigt's averages, an upper bound. Neighbours are counted within 1.32 times the cation's usual distance to its three nearest anions, and their means are over the cations. The mean bond length averages each kind of bond's median. The formation energy is from the elements' crystals and molecules, whose runs had their own cutoff and k-meshes, with no correction. The electrons' responses are plain r²SCAN's. The spectrum is of independent electrons on a finer mesh, with the empty bands raised by HSE06's shift. Tauc's line is fitted where α is 30,000 to 200,000 per cm, and no gap is given where it ends well below the cells' lowest transitions. The index is at 633 nm, from ε∞ in a finite field, with that spectrum's dispersion.", "check_against_measurements": {"summary": "Against measurements on dense films and bulk glasses of oxides and oxynitrides, this method's mean error, and its root-mean-square error in a change, were: density 1% low and 5% (45 cases); Young's modulus 18% low and 21% (29 cases); index 1% high and 3% (34 cases); dielectric constant κ 3% low and 37% (76 cases); Tauc gap 13% low and 23% (31 cases, and 1 with no value). Over amorphous materials of all sorts, they were 1% high and 2% for 50 bond lengths, and 1% high and 13% for 53 coordination numbers. No formation energy or thermal conductivity was compared.", "properties": {"density": {"bar": "met", "least_change_taken_as_resolved": "12%"}, "Young's modulus": {"bar": "missed, with an error in a change of 21% (23% among films), against a bar of 11% and 64% for predicting no change", "least_change_taken_as_resolved": "26%"}, "refractive index": {"bar": "missed, with an error in a change of 4.1% among films, against a bar of 3.5% and 19% for predicting no change", "least_change_taken_as_resolved": "7%"}, "dielectric constant κ": {"bar": "missed, with an error in a change of 37% (45% among films), against a bar of 15% and 90% for predicting no change", "least_change_taken_as_resolved": "57%"}, "Tauc gap": {"bar": "missed, with an error in a change of 23%, against a bar of 9% and 39% for predicting no change", "least_change_taken_as_resolved": "26%"}, "mean bond length": {"bar": "missed, with an error in a change of 2.7% among films, against a bar of 2% and 22% for predicting no change", "least_change_taken_as_resolved": "4%"}, "mean coordination number": {"bar": "missed, with an error in a change of 13% (15% among films), against a bar of 10% and 69% for predicting no change", "least_change_taken_as_resolved": "17%"}}}, "density_g_per_cm3": {"mean": 3.059, "standard_error": 0.016, "cells": 6}, "youngs_modulus_gpa": {"mean": 141.992, "standard_error": 2.692, "cells": 6}, "refractive_index": {"mean": 1.665, "standard_error": 0.003, "cells": 4}, "static_dielectric_constant": {"mean": 8.506, "standard_error": 0.113, "cells": 4}, "tauc_gap_ev": {"mean": 5.204, "standard_error": 0.04, "cells": 4}, "mean_coordination": {"mean": 4.564, "standard_error": 0.023, "cells": 6}, "mean_bond_length_angstrom": {"mean": 1.87, "standard_error": 0.003, "cells": 6}, "formation_energy_ev_per_atom": {"mean": -3.154, "standard_error": 0.006, "cells": 6}, "reuss_lower_bound_on_youngs_modulus_gpa": 132.105, "neighbours": {"Al": {"O": {"number": 4.389, "median_distance_angstrom": 1.787}}, "Mg": {"O": {"number": 4.974, "median_distance_angstrom": 2.04}}, "O": {"Al": {"number": 2.277, "median_distance_angstrom": 1.787}, "Mg": {"number": 1.104, "median_distance_angstrom": 2.04}}}, "spectrum": {"note": "Near and below the gap it includes the defect states that so fast a quench leaves.", "photon_energy_ev": [4.2, 4.7, 5.2, 5.7, 6.2, 6.7, 7.2, 7.7, 8.2], "epsilon_2": [0.0, 0.0, 0.009, 0.063, 0.161, 0.37, 0.632, 0.788, 0.917]}, "notes_on_the_results": {"remarks": ["HSE06's highest filled and lowest empty levels at Γ, which may be a defect's, lie 5.52, 4.93, 5.02, 5.04 eV apart in the cells. It puts the six levels on each side of the gap 1.12 eV further apart, on average, than r²SCAN does.", "Tauc's line is fitted to the cells' mean r²SCAN spectrum of independent electrons, raised by that much, where α is 30,000 to 200,000 cm⁻¹. α first reaches 10,000 cm⁻¹ at 5.70 eV and 100,000 cm⁻¹ at 7.10 eV.", "The cells' own indices are 1.659, 1.672, 1.663, 1.666, and those cells' mean density is 3.058 g/cm³."]}, "run_times": ["melt and quench on the learned potential PET-MAD-S 1.6 (with VASP's single points, to correct its pressure), 6 runs (99 to 101 atoms): 5,243 to 6,718 s each on 4 vCPUs (AMD EPYC, Intel Xeon).", "r²SCAN+rVV10 relaxation in VASP, 6 runs (99 to 101 atoms): 217 to 277 s each on 16 vCPUs (AMD EPYC).", "r²SCAN response to a field in VASP, 4 runs (101 atoms): 596 to 1,041 s each on 16 vCPUs (AMD EPYC).", "r²SCAN+rVV10 force constants in VASP, 4 runs (101 atoms): 514 to 866 s each on 16 vCPUs (AMD EPYC).", "r²SCAN+rVV10 elastic constants in VASP, 6 runs (99 to 101 atoms): 547 to 1,217 s each on 16 vCPUs (AMD EPYC, Intel Xeon).", "HSE06 levels in VASP, 4 runs (101 atoms): 83 to 197 s each on 16 vCPUs (AMD EPYC, Intel Xeon).", "r²SCAN optical spectrum in VASP, 4 runs (101 atoms): 398 to 662 s each on 16 vCPUs (AMD EPYC)."]}